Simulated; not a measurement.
{"formula": "Ba3NF3", "space_group": "P2_1/m", "property": "surface energy and band edges", "of": {"face": "(1 0 -1)", "termination": "F, with F at 0.37 Å and Ba at 1.39 Å beneath it as cut"}, "method": {"name": "r²SCAN on a slab, with HSE06 for the band edges that are marked so", "program": "dft", "known_error": "In our tests on ten faces, ionisation energies were on average 0.4 eV off in HSE06 and 0.8 in r²SCAN, and up to 1.1 and 1.7 too low (MgO), and seven faces' affinities 0.3 and 0.4 eV off on average, and up to 0.9 and 1.2; the surface energy is untested."}, "notes": ["The band edges are the crystal's own, and leave out the face's states in the gap.", "The cut breaks 12.7 Ba–F (2.79 to 2.85 Å) bonds per nm², for the two new faces together.", "The slab is bare and stoichiometric. A learned potential (PET-OMat) chose its cut and starting positions, from which r²SCAN relaxed it, with its middle held. A reconstruction may have been missed.", "The remaining notes are on the crystal's structure and ground state.", "The gap in r²SCAN is typically 20 to 30% too narrow, by our tests."], "values": {"surface_energy_J_per_m2": 0.26, "ionisation_energy_eV": 2.67, "electron_affinity_eV": 1.12, "ionisation_energy_hse06_eV": 3.08, "electron_affinity_hse06_eV": 0.8, "gap_at_face_eV": 1.08, "empty_surface_states_below_conduction_bottom_eV": 0.47, "tensile_surface_stress_averaged_over_directions_N_per_m": -0.2, "outer_atoms_move_out_from_slab_middle_A": {"F": -0.26}}, "structure": {"cell": {"a": 7.602, "b": 4.052, "c": 10.602, "beta": 102.14}, "sites": [["Ba", "2e", 0.0831, 0.25, 0.3677], ["Ba", "2e", 0.2247, 0.25, 0.9244], ["Ba", "2e", 0.5933, 0.25, 0.3453], ["N", "2e", 0.1675, 0.25, 0.657], ["F", "2e", 0.0103, 0.25, 0.108], ["F", "2e", 0.5544, 0.25, 0.0977], ["F", "2e", 0.6478, 0.25, 0.6053]], "relaxed_in": "r²SCAN", "starting_structure": "a calculated one from the Alexandria database", "slab": {"atoms": 42, "thickness_A": 20.2, "surface_cell": {"a": 4.05, "b": 11.67, "gamma": 90.0}}}, "ground_state": {"method": "r²SCAN", "program": "dft", "energy_above_hull_meV_per_atom": 41, "magnetic_order": "none"}, "run_times": {"this_property": ["The learned potential PET-OMat, first guess at the structure, which DFT may not use (14 atoms): 12 s on 4 vCPUs (AMD EPYC).", "The learned potential PET-OMat, screening and relaxations of candidate slabs, 3 runs (at most 128 atoms): from 44 s (1 face) to 9.4 min (18 faces) on 16 vCPUs, summing to 11 min.", "r²SCAN relaxation in a fixed cell, 8 runs (cell with vacuum): from 12 s (28 atoms, 12 k-points, 4 steps) to 38 s (42 atoms, 8 k-points, 5 steps) on 16 vCPUs, summing to 2.9 min.", "r²SCAN single point, 11 runs: from 14 s (14 atoms, 45 k-points) to 49 s (28 atoms, 10 k-points, cell with vacuum) on 4 vCPUs (Intel Xeon), summing to 5.5 min.", "r²SCAN single point, 5 runs (cell with vacuum): from 15 s (42 atoms, 10 k-points) to 70 s (42 atoms, 28 k-points) on 16 vCPUs, summing to 3.1 min.", "r²SCAN single point with band energies, 4 runs (42 atoms, cell with vacuum): from 32 s (10 k-points, bands at 21 k-points) to 80 s (15 k-points, bands at 26 k-points) on 16 vCPUs, summing to 3.4 min.", "r²SCAN single point with band energies, 2 runs (14 atoms, 30 k-points, bands at 1 k-point): 9 s each on 4 vCPUs (Intel Xeon).", "HSE06 single point with band energies (14 atoms, 30 k-points, bands at 5 k-points): 13 s on 16 vCPUs (AMD EPYC).", "HSE06 single point, 4 runs (28 atoms, cell with vacuum): from 18 s (6 k-points) to 33 s (12 k-points) on 16 vCPUs (AMD EPYC), summing to 1.7 min.", "Together these used 6.5 vCPU-hours.", "These runs were for 4 cuts of its faces together."]}}